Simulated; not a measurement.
{"formula": "CsZnAuS2", "space_group": "Cmme", "property": "spin–orbit splittings at the band edges", "method": {"name": "r²SCAN with spin–orbit coupling", "program": "dft", "known_error": "In our tests on 11 semiconductors with no atom heavier than tellurium, r²SCAN's split-off energies were typically 5% under the measured ones (in Carrier and Wei, arXiv:cond-mat/0403409), while its gaps are usually too narrow, and its spin splittings have had only one test against measurement (Sakano et al., arXiv:1205.3005)."}, "notes": ["The bands, and so the gap, were made self-consistent with spin–orbit coupling, with no atom moved.", "The crystal has an inversion, which with time reversal keeps every level twofold, so no band's spins are split.", "Coordinates of k are in the reciprocal axes of the conventional cell.", "The remaining notes are on the crystal's structure and ground state.", "The gap in r²SCAN+rVV10 is typically 20 to 30% too narrow, by our tests.", "With spin–orbit coupling a gap in r²SCAN+rVV10 is usually too narrow, so it needn't be nearer the real one than the gap without."], "structure": {"cell": {"a": 6.083, "b": 13.273, "c": 6.344}, "sites": [["Cs", "4g", 0, 0.25, 0.2669], ["Zn", "4a", 0.25, 0, 0], ["Au", "4d", 0, 0, 0.5], ["S", "8m", 0, 0.0992, 0.8027]], "relaxed_in": "r²SCAN+rVV10", "starting_structure": "a calculated one, made by putting other elements into a structure from the Materials Project or the Crystallography Open Database and relaxing it with the learned potential PET-OMat"}, "values": {"r²SCAN_gap_without_the_coupling_eV": 2.24, "r²SCAN_gap_with_the_coupling_eV": 2.01, "valence_top_at": "Γ", "conduction_bottom_at": "zone-boundary point k = (0, 1, 0)", "valence_spin_splitting_meV": 0, "valence_spin_splitting_coefficient_α_eV_Å": 0, "conduction_spin_splitting_meV": 0, "conduction_spin_splitting_coefficient_α_eV_Å": 0}, "ground_state": {"method": "r²SCAN+rVV10", "program": "dft", "energy_above_hull_meV_per_atom": 0, "magnetic_order": "none"}, "notes_on_the_results": {"notes": ["Without the coupling, neither edge is a threefold level that lies clear of the other bands, so no split-off energy is given."]}, "run_times": {"this_property": ["r²SCAN single point, 2 runs (10 atoms): 5 s (36 k-points) and 11 s (144 k-points) on 4 vCPUs (AMD EPYC).", "r²SCAN single point with band energies, 2 runs (10 atoms, 36 k-points): 8 s (bands at 12 k-points) and 14 s (bands at 63 k-points) on 4 vCPUs (AMD EPYC).", "r²SCAN+SOC single point with band energies (10 atoms, 36 k-points, with a search for the band edges over many further k-points): 10 s on 16 vCPUs (Intel Xeon).", "Together these used 5.2 vCPU-minutes."]}}